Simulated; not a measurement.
{"formula": "Cs3PaNp2Se6", "space_group": "C2/m", "property": "band gap", "method": {"name": "HSE06, without phonons or spin–orbit coupling", "program": "dft", "known_error": "In our tests HSE06 left no gap in two magnets that are measured to have one of about 1 eV or more."}, "notes": ["The calculation keeps the crystal's symmetry, so it could miss a gap that needs orbitals or charges to order, or atoms to pair.", "The remaining notes are on the crystal's structure and ground state.", "Few compounds of Pa have been made, so a missing competing phase is likelier than usual.", "A partly filled 5f shell has several states in r²SCAN, and a calculation can end in one that is up to 0.1 eV per atom above the lowest, with another gap and another ranking of the magnetic orders.", "The ground state's moments on protactinium and neptunium are the spins alone, without the orbital moments that spin–orbit coupling brings. The real moments on protactinium and neptunium, and their order, may be quite different, or they may vanish.", "r²SCAN puts the filled 5f levels of protactinium and neptunium too high and the empty ones too low, which can close a gap.", "r²SCAN+rVV10 can give a metal moments that are too large, or that the real one lacks, and can choose the wrong order."], "values": {"band_gap_eV": 0.0}, "structure": {"cell": {"a": 7.444, "b": 12.879, "c": 8.719, "beta": 106.41}, "sites": [["Cs", "2a", 0, 0, 0], ["Cs", "4g", 0, 0.3317, 0], ["Pa", "2d", 0, 0.5, 0.5], ["Np", "4h", 0, 0.1678, 0.5], ["Se", "4i", 0.2368, 0, 0.6917], ["Se", "8j", 0.2288, 0.3364, 0.6916]], "relaxed_in": "r²SCAN+rVV10", "starting_structure": "a calculated one from the Alexandria database"}, "ground_state": {"method": "r²SCAN+rVV10", "program": "dft", "energy_above_hull_meV_per_atom": 5, "band_gap_eV": 0.0, "band_gap_with_spin_orbit_eV": 0.0, "magnetic_order": "antiferromagnetic"}, "run_times": {"this_property": ["HSE06 single point with band energies, with its SCF unconverged, 6 runs (24 atoms, 12 k-points, bands at 10 k-points, spin-polarised): 3.8 to 15 min each on 32 vCPUs (Intel Xeon), summing to 50 min.", "PBEsol+U single point, 3 runs (24 atoms, 4 k-points, spin-polarised): 96 s to 20 min each on 4 vCPUs (Intel Xeon), summing to 29 min.", "PBEsol+U search for the lowest filling of the orbitals (24 atoms, 4 k-points, spin-polarised, light settings): 7.6 min on 4 vCPUs (Intel Xeon).", "HSE06 single point with band energies (24 atoms, 12 k-points, bands at 10 k-points, spin-polarised): 6.4 h on 32 vCPUs (Intel Xeon).", "PBEsol+U single point, with its SCF unconverged (24 atoms, 4 k-points, spin-polarised): 3.6 min on 4 vCPUs (Intel Xeon).", "Together these used 234 vCPU-hours."]}}